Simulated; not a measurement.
{"formula": "SrPbO3", "space_group": "Pnma", "property": "relaxed structure and ground state", "method": {"name": "r²SCAN", "program": "dft", "spin_orbit_shift_from": {"band gap": "r²SCAN+SOC", "formation energy": "r²SCAN+SOC"}, "in_general": "The crystal is relaxed with density functional theory in a plane-wave PAW code, using r²SCAN, a meta-GGA functional, with spin. DFT starts from a learned potential's guess (PET-MAD or PET-OMat) where that lies near the starting structure, and from the starting structure too where the guess goes far. A few collinear magnetic orders are tried wherever a moment survives, and the relaxation keeps the starting symmetry unless such an order lowers it. All this is at 0 K, for perfectly ordered crystals, without zero-point energy, spin–orbit coupling, a Hubbard U or long-range dispersion forces."}, "values": {"volume_Å3_per_atom": 14.76, "density_g_per_cm3": 7.71, "formation_energy_eV_per_atom": -1.933, "cohesive_energy_eV_per_atom": 4.56, "band_gap_eV": 1.0, "least_direct_gap_eV": 1.0, "formation_energy_with_spin_orbit_eV_per_atom": -1.883, "band_gap_with_spin_orbit_eV": 0.98, "magnetic_order": "none"}, "structure": {"cell": {"a": 6.013, "b": 8.355, "c": 5.876}, "sites": [["Sr", "4c", 0.0491, 0.25, 0.4875], ["Pb", "4a", 0, 0, 0], ["O", "4c", 0.4639, 0.25, 0.597], ["O", "8d", 0.2045, 0.5511, 0.7016]], "relaxed_in": "r²SCAN", "starting_structure": "a measured one from the Crystallography Open Database", "before_relaxation": {"space_group": "Pnma", "cell": {"a": 5.964, "b": 8.32, "c": 5.86}, "sites": [["Sr", "4c", 0.0453, 0.25, 0.4879], ["Pb", "4a", 0, 0, 0], ["O", "4c", 0.4654, 0.25, 0.6129], ["O", "8d", 0.204, 0.553, 0.7046]]}}, "measured": ["Measured at an unlisted temperature: a = 5.964 Å, b = 8.320 Å and c = 5.860 Å (Zeitschrift für Naturforschung B 30, 277, 1975; COD 2002889). The relaxed volume is 1.5% larger. In the measured cell, the relaxed fractional coordinates put every atom within 0.10 Å of its measured place."], "notes_on_the_results": {"notes": ["Relaxed SrPbO₃: space group Pnma, 20 atoms in the primitive cell, 14.76 Å³ per atom, 7.71 g/cm³", "Neighbours: Sr has 8 O at 2.50 to 2.96 Å [1 more O at 3.47 Å]. Pb has 6 O at 2.18 Å [PbO₆ octahedron]. O1 has 2 Pb at 2.18 Å (147° apart) and 2 Sr at 2.50 and 2.58 Å. O2 has 2 Pb at 2.18 Å (149° apart) and 3 Sr (1 at 2.51, 1 at 2.79 and 1 at 2.96 Å). The shortest Sr–Pb distance is 3.42 Å.", "Formation energy: −1.933 eV per atom, from fcc Sr (space group Fm-3m, ferromagnetic in r²SCAN, unlike the real metal; the moments lower it by about 8 meV per atom), fcc Pb (space group Fm-3m) and O₂ molecules.", "Magnetism: no moments survive from a start with parallel spins.", "Band gap (r²SCAN): 1.00 eV, direct, at Γ.", "Band gap in r²SCAN, with spin–orbit coupling: 0.98 eV, against 1.00 eV without it. With it the gap is direct, or nearly so.", "In r²SCAN the coupling raises the formation energy by 0.050 eV per atom, to −1.883."]}, "run_times": {"this_calculation": ["r²SCAN single point, 3 runs (20 atoms): from 8 s (24 k-points) to 21 s (144 k-points) on 4 vCPUs (Intel Xeon), summing to 48 s.", "r²SCAN relaxation (20 atoms, 36 k-points, 5 steps): 5 s on 16 vCPUs (AMD EPYC).", "r²SCAN single point with band energies (20 atoms, 36 k-points, bands at 72 k-points): 12 s on 16 vCPUs (AMD EPYC).", "r²SCAN single point with band energies (20 atoms, 36 k-points, bands at 18 k-points): 10 s on 4 vCPUs (Intel Xeon).", "r²SCAN+SOC single point with band energies (20 atoms, 24 k-points, bands at 12 k-points): 16 s on 16 vCPUs (AMD EPYC).", "Together these used 13 vCPU-minutes."]}}